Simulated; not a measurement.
{"formula": "ScAu2Al", "space_group": "Fm-3m", "property": "relaxed structure and formation energy", "method": {"name": "r²SCAN", "program": "our DFT code", "known_error": "On alloys and other crystals with few anions or none in our tests, it missed measured formation enthalpies by 0.05 eV per atom and volumes by 1.5% on average. Its competing phases and elements may have used one too. Put on one zero, their energies agreed within 0.13 meV per atom in nine of ten, but about one magnetic run in fifty ended in another state."}, "notes": ["A learned potential took the relaxation's first steps, and DFT finished it. No distortion of lower symmetry was looked for, except any that an order of spins or orbitals brings, so the crystal may be unstable against one.", "The values with spin–orbit coupling rest on a further run, with no atom moved. All the others leave it out. In our tests on six compounds, our DFT code and VASP differed by 0.01 eV per atom on average in the coupling's effect on the formation energy.", "The hull is built from a list of measured and predicted phases of these elements, in the same method. Most of those were relaxed by a learned potential and then loosely by DFT, which in a few left the potential's cell as it was.", "In our tests the cohesive energies of 22 transition metals missed by 0.4 eV per atom on average, and a compound carries its elements' errors in proportion.", "The states at the Fermi level are averaged over about 0.1 eV.", "The formation energy is relative to hcp Sc (ferromagnetic in r²SCAN, unlike the real metal; the moments lower it by about 40 meV per atom), fcc Au and fcc Al.", "Our list of phases has no other structure of this formula, so none was compared."], "values": {"formation_energy_eV_per_atom": -0.734, "energy_above_hull_meV_per_atom": 30, "cohesive_energy_eV_per_atom": 4.35, "band_gap_eV": 0.0, "states_at_fermi_level_per_eV_per_atom": 0.44, "unenhanced_sommerfeld_coefficient_mJ_per_K2_per_mol_of_atoms": 1.04, "density_g_per_cm3": 11.01, "volume_Å3_per_atom": 17.56, "magnetic_order": "none", "formation_energy_with_spin_orbit_eV_per_atom": -0.755, "band_gap_with_spin_orbit_eV": 0.0, "states_at_fermi_level_with_spin_orbit_per_eV_per_atom": 0.44, "dimensions_of_bonding": 3, "is_polar": false, "nearest_neighbours_Å": {"Au–Al": 2.84, "Sc–Au": 2.84}, "neighbours": {"Sc": "8 Au at 2.84 Å and 6 Al at 3.27 Å", "Au": "4 Al at 2.84 Å, 4 Sc at 2.84 Å and 6 Au at 3.27 Å", "Al": "8 Au at 2.84 Å and 6 Sc at 3.27 Å"}, "lowest_mixture_of_other_formulas": [{"formula": "ScAu2", "space_group": "I4/mmm", "share_of_atoms": 0.5, "formation_energy_eV_per_atom": -0.874, "structure_is_from": "the Materials Project"}, {"formula": "AuAl2", "space_group": "Fm-3m", "share_of_atoms": 0.25, "formation_energy_eV_per_atom": -0.483, "structure_is_from": "the Materials Project"}, {"formula": "ScAuAl", "space_group": "P-62c", "share_of_atoms": 0.25, "formation_energy_eV_per_atom": -0.824, "structure_is_from": "the Materials Project"}], "energy_above_that_mixture_meV_per_atom": 30}, "measured": ["The measured superconducting critical temperature is 4.95 K, from the heat capacity, on a polycrystal (Kačmarčík et al., arXiv:2609.21845, 2026).", "The measured Sommerfeld coefficient is about 10 mJ/K² per mole of formula units, below about 0.9 K, from the heat capacity, on a polycrystal (Kačmarčík et al., arXiv:2609.21845, 2026).", "Measured: Sommerfeld coefficient 2.5 mJ/(K² mol of atoms) (roughly, below about 0.9 K, from the heat capacity, on a polycrystal)."], "structure": {"cell": {"a": 6.549}, "sites": [["Sc", "4a", 0, 0, 0], ["Au", "8c", 0.25, 0.25, 0.25], ["Al", "4b", 0.5, 0.5, 0.5]], "relaxed_in": "r²SCAN", "before_relaxation": {"source": "a calculated one from the Materials Project", "space_group": "Fm-3m", "cell": {"a": 6.55}, "sites": [["Sc", "4a", 0, 0, 0], ["Au", "8c", 0.25, 0.25, 0.25], ["Al", "4b", 0.5, 0.5, 0.5]]}}, "notes_on_the_results": {"notes": ["The relaxed crystal is itself among the listed phases, one from the Materials Project, and the Materials Project or the COD lists a sample in its space group.", "No lower state came from starting with parallel or opposed spins."]}, "run_times": {"relaxation_and_ground_state": ["Our DFT code, r²SCAN single point, 8 runs: from 5 s (4 atoms, 432 k-points, spin-polarised, light settings) to 13 s (8 atoms, 256 k-points, spin-polarised, light settings) on 4 vCPUs (AMD EPYC), summing to 54 s.", "Our DFT code, r²SCAN relaxation, 2 runs (4 atoms, 4 steps): 8 s (8×8×8 k-mesh) and 13 s (14×14×14 k-mesh) on 4 vCPUs (AMD EPYC).", "Our DFT code, r²SCAN single point with band energies (4 atoms, 9×9×9 k-mesh, bands at 108 k-points): 7 s on 4 vCPUs (AMD EPYC).", "Our DFT code, r²SCAN single point with density of states (4 atoms, 2,000 k-points): 8 s on 4 vCPUs (AMD EPYC).", "Our DFT code, r²SCAN+SOC single point with density of states (4 atoms, 2,000 k-points): 7 s on 16 vCPUs (AMD EPYC).", "Together these used 7.9 vCPU-minutes."]}}